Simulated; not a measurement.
{"formula": "Na2CaVCl6", "space_group": "R3", "property": "magnetic ordering temperature, exchange couplings and magnons", "method": {"name": "r²SCAN+U (U = 1 eV on V) fit to collinear orders' energies, with a classical Monte Carlo", "program": "The DFT code and UppASD 6.0.2", "known_error": "On oxides and fluorides with a U it was mostly too low, and came within a quarter of the measured ordering temperature for 7 of 9 in our first test but only 1 of 11 in a second, where it gave 0.1 to 2 times the measured one, and it was far too high for a ferromagnetic iodide."}, "notes": ["These values belong to the calculated collinear order, which may well not be the real one, and another order would have others.", "The couplings are from the energies of collinear orders, with the relaxed crystal held. 10 runs were made, in cells of up to 40 atoms. The k-meshes have 12 to 25 points.", "The Curie–Weiss temperature is much rougher than an ordering temperature, and can have the wrong sign where couplings compete.", "A coupling's neighbours are the number of such pairs that an atom of its first site has, on average.", "With the same couplings, quantum spins S would have mean-field and Curie–Weiss temperatures (S + 1)/S times as large as these classical ones.", "With a U the couplings and magnons may still be too strong. Classical spins order too low, which can hide that in the temperature.", "The remaining notes are on the crystal's structure and ground state.", "In our tests on five chlorides and bromides, the gap in r²SCAN with a U was up to 1.5 eV too narrow.", "r²SCAN+U can choose the wrong magnetic order, or give one to a crystal that really has none."], "caution": "The crystal's structure or ground state is in some doubt; see the notes after the results.", "structure": {"cell": {"a": 6.808, "c": 18.112}, "sites": [["Na", "3a", 0, 0, 0], ["Na", "3a", 0, 0, 0.4959], ["Ca", "3a", 0, 0, 0.1997], ["V", "3a", 0, 0, 0.6957], ["Cl", "9b", 0.0038, 0.3764, 0.4379], ["Cl", "9b", 0.0515, 0.689, 0.2771]], "relaxed_in": "r²SCAN+U (U = 1 eV on V)", "starting_structure": "a calculated one from the Alexandria database"}, "values": {"curie_temperature_K": 0.19, "mean_field_temperature_K": 0.26, "curie_weiss_temperature_K": 0.26, "model_keeps_the_order": true, "magnon_bandwidth_meV": 0.089, "spin_wave_stiffness_meV_Å2": 0.29, "exchange_stiffness_pJ_per_m": 0.0, "mean_spins_with_what_they_induce_μB": {"V": 3.0}, "chief_couplings": [{"pair": "V–V", "distance_Å": 7.2, "neighbours": 6, "J_meV": 0.01}]}, "ground_state": {"method": "r²SCAN+U", "program": "dft", "energy_above_hull_meV_per_atom": 27, "magnetic_order": "ferromagnetic", "kind_of_order_is_decided_in_this_method": false}, "notes_on_the_results": {"notes": ["They are fitted to E = −Σ J e·e over pairs of unit vectors, so a positive J favours parallel spins. There are 2 couplings, out to 7.2 Å, which take in those of longer bonds. Of the couplings, 1 is too small to tell from none, and taken as none. The fit misses the energies by 0.00 meV per spin, where those energies span 0.07 meV per spin.", "All of one atom's couplings add up to: V +0.07 meV.", "In the model this order is stable against every small turn, so no spiral, canting or other order lies lower.", "The magnons are from linear spin-wave theory without anisotropy. Their stiffness is the geometric mean of three principal values that run from 0.17 to 0.81 meV Å².", "The remaining notes are on the crystal's structure and ground state.", "The magnetic order is undecided, since the lowest states are too close to rank with confidence.", "The gap depends on the order: in r²SCAN+U and on the same k-points, another state, with opposed spins and no net moment, has a gap that is 0.09 eV wider."]}, "run_times": {"this_property": ["r²SCAN+U single point, 8 runs (spin-polarised): from 7 s (20 atoms, 24 k-points) to 44 s (40 atoms, 12 k-points) on 16 vCPUs, summing to 3.4 min.", "r²SCAN+U single point, 2 runs (20 atoms, 25 k-points, spin-polarised): 31 s each on 4 vCPUs (Intel Xeon).", "UppASD, classical Heisenberg Monte Carlo temperature scan with the model's ground state and spin waves (1 spin and 3 couplings per cell, supercells of some thousands of spins): 29 s on 16 vCPUs (AMD EPYC).", "Together these used 66 vCPU-minutes."]}}